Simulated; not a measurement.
{"formula": "NiF2", "space_group": "P4_2/mnm", "property": "sound speeds, the Debye temperature, and rough estimates of the thermal conductivity", "method": {"name": "Christoffel's equation for sound, starting from the crystal as relaxed in r²SCAN+U (U = 2.4 eV on Ni)", "program": "dft", "run_in": "r²SCAN+U", "by_quantity": ["Debye temperature, longitudinal speed of sound, transverse speed of sound: r²SCAN+U, from the elastic constants"], "in_general": "The elastic constants, from strained cells in the ground state's own method, give the speeds and the Debye temperature. Cahill's model gives the conductivity of a glass, and Slack's formula a rough one for the crystal, with no scattering calculated and the anharmonicity guessed from Poisson's ratio. In our test on 51 measured crystals, with r²SCAN's elastic constants, Slack's was typically off by a factor of 2.6, either way. The ground state's own program gives the stresses. Our own scripts fit the elastic constants to them, and apply the published formulas."}, "structure": {"cell": {"a": 4.663, "c": 3.072}, "sites": [["Ni", "2a", 0, 0, 0], ["F", "4f", 0.303, 0.303, 0]], "relaxed_in": "r²SCAN+U (U = 2.4 eV on Ni)", "starting_structure": "a measured one from the Crystallography Open Database"}, "values": {"longitudinal_sound_speed_of_a_polycrystal_in_km/s": 6.16, "shear_sound_speed_of_a_polycrystal_in_km/s": 2.99, "Debye_mean_of_the_sound_speeds_in_km/s": 3.27, "highest_sound_speed_in_any_direction_in_km/s": 7.0, "lowest_sound_speed_in_any_direction_in_km/s": 1.67, "acoustic_impedance_of_a_polycrystal_in_MRayl": 29.6, "Debye_temperature_from_the_elastic_constants_in_K": 436, "least_lattice_thermal_conductivity_at_300_K_by_Cahill's_model_in_W/(m_K)": 1.14, "lattice_thermal_conductivity_at_300_K_by_Slack's_formula_in_W/(m_K)": 4.1}, "notes_on_the_results": {"notes": ["Sound, from the elastic constants by the DFT code's r²SCAN+U: in a polycrystal 6.16 km/s lengthwise and 2.99 in shear, from a bulk modulus of 125 GPa, a shear modulus of 43.1 GPa and a density of 4.81 g/cm³. Its acoustic impedance is 29.6 MRayl.", "The three waves' speeds in km/s are 5.50, 4.65 and 3.06 along a; 6.80, 3.06 and 3.06 along c. Over all directions they range from 1.67 to 7.00.", "Debye temperature: 436 K, from a mean speed of 3.27 km/s, which is over the single crystal's directions and weights the slowest waves most.", "Cahill's model gives 1.14 W/(m K) at 300 K for the conductivity that its lattice would have as a glass, which is roughly the least that it could have.", "Slack's formula gives 4.1 W/(m K) at 300 K, for 6 atoms in the primitive cell and a Grüneisen parameter of 2.09, which is only guessed from Poisson's ratio, 0.35. No scattering of phonons was calculated."]}, "run_times": {"this_calculation": ["r²SCAN+U relaxation in a fixed cell for the elastic constants, 2 runs (6 atoms, 300 k-points, spin-polarised): 49 s (4 steps) and 70 s (5 steps) on 16 vCPUs (Intel Xeon).", "r²SCAN+U relaxation in a fixed cell for the elastic constants, 3 runs (6 atoms, 300 k-points, spin-polarised): from 24 s (1 step) to 46 s (4 steps) on 4 vCPUs (Intel Xeon), summing to 1.9 min.", "Together these used 39 vCPU-minutes."]}}